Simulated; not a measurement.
{"formula": "GeSb4S7", "space_group": "P2_1/m", "property": "Seebeck coefficient against doping and temperature", "of": {"carriers": "holes"}, "method": {"name": "Boltzmann equation at a constant relaxation time, on HSE06's bands with spin–orbit coupling, as our own script fitted them to its levels and r²SCAN's", "program": "The DFT code and BoltzTraP2 26.3.1", "known_error": "In our only tests with gaps over 1 eV in r²SCAN, on three oxides and TiCoSb, whose gaps reach 2.2 eV, it fell short of all 14 measured coefficients, typically by a third. Our checks add no k-points between the lines that a note describes, so a value can occasionally be off by several times what they show, above all where many bands cross near an edge, as in a supercell."}, "notes": ["Each mass is that of one parabolic band with as many holes and the same conductivity or Seebeck coefficient.", "The values without an axis are for grains of all orientations side by side. In so low a symmetry the axes are the conductivity's principal ones, which are found anew at each doping and temperature.", "While one sign of carrier conducts, the coefficient depends on how the relaxation time changes with energy, and not on its length. The second set of values has scattering in proportion to the density of states, which in doped crystals missed measurements by more, nearly always falling short, and sometimes had the wrong sign.", "Doping only moves the Fermi level in the static crystal's bands, which is crude at 10²¹ per cm³. Phonon drag and polarons are left out, and whether the crystal can be so doped or so heated isn't calculated.", "The remaining notes are on the crystal's structure and ground state.", "The gap in r²SCAN+rVV10 is typically 20 to 30% too narrow, by our tests."], "caution": "The crystal's structure or ground state is in some doubt; see the notes after the results.", "values": {"net_doping_per_cm3": [1e+18, 1e+19, 1e+20, 1e+21], "seebeck_coefficient_microvolt_per_K": {"300 K": [524, 329, 156, 45], "600 K": [633, 435, 245, 88], "900 K": [693, 496, 301, 130]}, "seebeck_coefficient_with_scattering_by_density_of_states_microvolt_per_K": {"300 K": [467, 271, 102, 9], "600 K": [563, 366, 176, 34], "900 K": [620, 423, 229, 64]}, "seebeck_coefficient_by_axis_microvolt_per_K": {"best conducting": {"300 K": [539, 343, 169, 53], "600 K": [650, 453, 262, 101], "900 K": [710, 512, 317, 140]}, "second": {"300 K": [511, 315, 140, 26], "600 K": [606, 408, 217, 53], "900 K": [660, 462, 267, 96]}, "third": {"300 K": [509, 314, 159, 47], "600 K": [642, 445, 258, 93], "900 K": [709, 511, 317, 146]}}, "conductivity_over_relaxation_time_1e18_per_ohm_m_s": {"300 K": [0.024, 0.24, 2.1, 15], "600 K": [0.019, 0.19, 1.8, 13], "900 K": [0.015, 0.15, 1.5, 12]}, "conductivity_over_relaxation_time_by_axis_1e18_per_ohm_m_s": {"best conducting": {"300 K": [0.035, 0.35, 3.3, 29], "600 K": [0.031, 0.31, 3.0, 26], "900 K": [0.028, 0.28, 2.7, 24]}, "second": {"300 K": [0.032, 0.32, 2.6, 13], "600 K": [0.021, 0.21, 1.9, 11], "900 K": [0.015, 0.15, 1.4, 9.0]}, "third": {"300 K": [0.0055, 0.054, 0.42, 3.8], "600 K": [0.0042, 0.042, 0.4, 3.3], "900 K": [0.0037, 0.036, 0.36, 3.1]}}, "undoped_seebeck_coefficient_microvolt_per_K": {"900 K": -469}, "undoped_seebeck_coefficient_with_scattering_by_density_of_states_microvolt_per_K": {"900 K": -775}, "undoped_seebeck_coefficient_by_axis_microvolt_per_K": {"best conducting": {"900 K": -604}, "second": {"900 K": 81}, "third": {"900 K": null}}, "undoped_conductivity_over_relaxation_time_1e18_per_ohm_m_s": {"900 K": 0.00037}, "undoped_conductivity_over_relaxation_time_by_axis_1e18_per_ohm_m_s": {"best conducting": {"900 K": 0.00088}, "second": {"900 K": 0.00018}, "third": {"900 K": 5.2e-05}}, "undoped_carriers_of_each_sign_per_cm3": {"900 K": 6200000000000000.0}, "fermi_level_below_the_valence_band_top_eV": {"300 K": [-0.1, -0.04, 0.04, 0.2], "600 K": [-0.26, -0.14, -0.01, 0.18], "900 K": [-0.44, -0.27, -0.08, 0.15]}, "conductivity_mass_in_electron_masses": {"300 K": [1.2, 1.2, 1.3, 1.9], "600 K": [1.5, 1.5, 1.6, 2.1], "900 K": [1.8, 1.8, 1.9, 2.4]}, "seebeck_mass_in_electron_masses": {"300 K": [1.3, 1.3, 1.4, 1.5], "600 K": [1.5, 1.5, 1.5, 1.5], "900 K": [1.6, 1.6, 1.6, 1.7]}, "highest_power_factor_over_relaxation_time_1e10_W_per_m_K2_s": {"300 K": 5.7, "600 K": 14, "900 K": 21}, "doping_at_that_power_factor_per_cm3": {"300 K": 3e+20, "600 K": 3e+20, "900 K": 6e+20}, "seebeck_coefficient_at_that_power_factor_microvolt_per_K": {"300 K": 99, "600 K": 156, "900 K": 162}, "with_a_coefficient_of_at_least_100_microvolt_per_K": {"highest_power_factor_over_relaxation_time_1e10_W_per_m_K2_s": {"300 K": 5.7}, "doping_at_that_power_factor_per_cm3": {"300 K": 3e+20}, "seebeck_coefficient_at_that_power_factor_microvolt_per_K": {"300 K": 101}}, "gap_of_these_bands_eV": 1.58}, "structure": {"cell": {"a": 11.343, "b": 3.814, "c": 13.97, "beta": 104.97}, "sites": [["Ge", "2e", 0.1377, 0.25, 0.2924], ["Sb", "2e", 0.4245, 0.25, 0.8759], ["Sb", "2e", 0.555, 0.25, 0.613], ["Sb", "2e", 0.8378, 0.25, 0.0272], ["Sb", "2e", 0.8479, 0.25, 0.4515], ["S", "2e", 0.0099, 0.25, 0.6088], ["S", "2e", 0.026, 0.25, 0.8923], ["S", "2e", 0.261, 0.25, 0.4617], ["S", "2e", 0.3926, 0.25, 0.0434], ["S", "2e", 0.5409, 0.25, 0.3172], ["S", "2e", 0.7386, 0.25, 0.7524], ["S", "2e", 0.7467, 0.25, 0.1744]], "relaxed_in": "r²SCAN+rVV10", "starting_structure": "a guess, made by putting other elements into another crystal's structure, and relaxing or resizing it with learned potentials"}, "ground_state": {"method": "r²SCAN+rVV10", "program": "dft", "energy_above_hull_meV_per_atom": 25, "magnetic_order": "none"}, "notes_on_the_results": {"notes": ["The bands are r²SCAN's, corrected by a fit to HSE06's own levels at 36 k-points. Near the edges the fit misses a point that is left out of it by about 8 meV, on average.", "The bands have a gap of 1.58 eV, against a gap of 1.23 eV in r²SCAN with spin–orbit coupling.", "The sums count the calculated bands' states within 1.2 eV of the band edges, with BoltzTraP2's limit on the Fermi function's argument (fd._FD_XMAX) set to 60. For the second set, our script finds the mean squared velocity at each energy in bins of 0.005 meV, on up to eight randomly shifted k-meshes.", "BoltzTraP2 interpolated the bands from 554 k-points that symmetry leaves distinct, and misses further points near the edges by about 2 meV. The crystal's lattice planes lie up to 13.5 Å apart, so each k-point near a band edge was put on a line of 16 across the zone, at right angles to those planes. As a check, the sums were repeated with lines of half as many, and with a Fourier series that is smoother from one line to the next, each time with other random shifts. That changes the given tables of Seebeck coefficients and conductivities by 5% or less, with a coefficient's size taken as at least 86 μV/K and at most 500. Any that it changes by over 5%, or doesn't give, is null, as is an axis's coefficient wherever its conductivity is. So is any mass or power factor that rests on one, or itself changes by over 10%, or whose best doping isn't settled.", "The undoped values hang on the gap, and the coefficient above all on the assumption that electrons and holes have the same relaxation time. At 900 K they hold only for a perfect crystal, since a real one's defects can outnumber so few carriers. At 300 and 600 K so few carriers cross the gap that they aren't given.", "The highest power factor is sought among the dopings of 10¹⁷ to 10²¹ per cm³ that give the coefficient the carriers' own sign, and leave the Fermi level within 0.5 eV of the gap. At 300 K its coefficient is under 100 μV/K in size, so the carriers' own conduction of heat would leave a poor thermoelectric.", "The remaining notes are on the crystal's structure and ground state.", "Learned potentials relaxed some other structures of this formula and put them higher, and DFT didn't calculate them, so one may still be lower."]}, "run_times": {"this_property": ["r²SCAN single point (24 atoms, 18 k-points): 16 s on 4 vCPUs (AMD EPYC).", "r²SCAN single point (24 atoms, 72 k-points): 10 s on 16 vCPUs (AMD EPYC).", "r²SCAN single point with band energies, 2 runs (24 atoms, 18 k-points): 15 s (bands at 51 k-points) and 15 s (bands at 26 k-points) on 16 vCPUs (AMD EPYC).", "r²SCAN+SOC single point with band energies, 6 runs (24 atoms, 18 k-points): from 12 s (bands at 6 k-points) to 2.5 min (bands at 37 k-points) on 16 vCPUs, summing to 5.0 min.", "Gaussian-process model of a hybrid's correction to the bands, 3 runs: 2 s each on 4 vCPUs (AMD EPYC), summing to 6 s.", "HSE06+SOC single point with band energies, 5 runs (24 atoms, 15 k-points, bands at 6 k-points, light settings): 10 to 17 min each on 8 vCPUs (Intel Xeon), summing to 67 min.", "r²SCAN+SOC single point with band energies, 7 runs (24 atoms, 18 k-points): from 58 s to 5.9 min (both of those: bands at 60 k-points) on 16 vCPUs (Intel Xeon), summing to 14 min.", "BoltzTraP2, band interpolation and Boltzmann transport, 3 runs (24 atoms, 18 bands): from 14 s (282 irreducible k-points) to 18 s (554 irreducible k-points) on 4 vCPUs (AMD EPYC), summing to 49 s.", "Together these used 14 vCPU-hours."]}}